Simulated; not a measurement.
{"formula": "Ba9In3O2", "space_group": "P-3m1", "property": "magnetic ground state among collinear orders", "method": {"name": "r²SCAN", "program": "dft", "known_error": "On metals with no moment on V to Ni or in an f shell in our tests, it told rightly whether a magnet has a net moment or is an antiferromagnet in 4 of 7, gave moments to 7 of 18 that have no magnetic order, and made weak magnets' moments several times too large. Its competing phases and elements may have used one too. Put on one zero, their energies agreed within 0.13 meV per atom in nine of ten, but about one magnetic run in fifty ended in another state."}, "notes": ["The moments are spins alone, and a site's is that within a sphere whose radius is about 0.4 of its atom's shortest bond.", "A label such as Ba2 counts that element's sites, in the structure's order.", "r²SCAN can give a metal moments that are too large, or that the real one lacks, and can choose the wrong order."], "caution": "Some of these results are doubtful; see the notes after them.", "values": {"magnetic_order": "ferromagnetic", "kind_of_order_is_decided_in_this_method": false, "net_moment_μB_per_formula_unit": 2.25, "magnetisation_T": 0.05, "site_moments_μB": {"Ba2": 0.04, "In1": 0.11, "In2": 0.17}, "spin_polarisation_at_fermi_level_percent": -37, "list_of_orders": [{"order": "parallel spins", "energy_meV_per_magnetic_atom": 0}, {"order": "no moments", "energy_meV_per_magnetic_atom": 126}]}, "structure": {"cell": {"a": 7.89, "c": 9.676}, "sites": [["Ba", "3e", 0.5, 0, 0], ["Ba", "6i", 0.1735, 0.8265, 0.3231], ["In", "1a", 0, 0, 0], ["In", "2d", "1/3", "2/3", 0.6642], ["O", "2d", "1/3", "2/3", 0.1674]], "relaxed_in": "r²SCAN", "starting_structure": "a calculated one from the Alexandria database"}, "ground_state": {"method": "r²SCAN", "program": "dft", "energy_above_hull_meV_per_atom": 33}, "notes_on_the_results": {"notes": ["By their coarse meshes of k-points, the list's energies can be several meV off.", "The polarisation is averaged over about 0.1 eV, and is negative since it favours the minority spin.", "The magnetic order is undecided, since a rougher run with opposed spins, which are slight within the atomic spheres, ended near or below parallel spins and wasn't followed up. The values are for the lowest of the other states.", "No state is clearly lower than this one, of those found from nine collinear starts. The list's distances and energies, per In, are from rougher runs with fewer k-points, on the structure relaxed from parallel spins. With the two compared states relaxed and with the full k-points, the best other state lies 125 meV per In higher. Most of the moment lies outside the spheres of the atoms that count as magnetic, so these energies aren't couplings between those atoms' spins. One rougher run, whose opposed spins are slight within the atomic spheres, ended 0.1 meV per In below parallel spins, and isn't counted among the other states. So their lead may be smaller."]}}